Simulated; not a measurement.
{"formula": "ZrS2", "space_group": "R-3m", "property": "Bader charges", "method": {"name": "r²SCAN+rVV10, with Bader's analysis of the density", "program": "our DFT code", "known_error": "In our tests on over 100 crystals, our DFT code's and VASP's mean charges of an element differed by 0.01 e in the median, and by about 0.3 e at most, in perchlorates, where our DFT code's match a calculation with all the electrons."}, "notes": ["A Bader charge is not an oxidation state: in a salt it's usually smaller, and in an alloy it also counts how the atoms share the space.", "Our own script averages the atoms' charges, and gives any maximum of the density on a bond between two like atoms of a non-metal or metalloid to those atoms."], "caution": "The crystal's structure or ground state is in some doubt; see the notes after the results.", "values": {"mean_charges_e": {"Zr": 2.2, "S": -1.1}, "mean_basin_volumes_Å3": {"Zr": 12.3, "S": 29.0}}, "structure": {"cell": {"a": 3.679, "c": 17.975}, "sites": [["Zr", "3a", 0, 0, 0], ["S", "6c", 0, 0, 0.2532]], "relaxed_in": "r²SCAN+rVV10", "starting_structure": "a calculated one from the Alexandria database"}, "ground_state": {"method": "r²SCAN+rVV10", "program": "our DFT code", "energy_above_hull_meV_per_atom": 8, "magnetic_order": "none"}, "notes_on_the_results": {"notes": ["The remaining notes are on the crystal's structure and ground state.", "The crystal lies 8 meV per atom above another structure of this formula, in space group P-3m1.", "At its size, the gap in r²SCAN+rVV10 is typically 20 to 40% too narrow, by our tests, and can be under half the real one."]}, "run_times": {"this_property": ["Our DFT code, r²SCAN+rVV10 single point with Bader charges (3 atoms, 500 k-points): 5 s on 4 vCPUs (AMD EPYC)."]}}